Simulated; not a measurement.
{"formula": "BiSbTe3", "space_group": "P2/m", "property": "a dopant's or impurity's charge states, levels and formation energy", "of": {"defect": "Zn on Bi's site"}, "series": ["Guests on Bi's site in BiSbTe3 (P2/m)", "Zn on Bi's site in different crystals"], "results": {"r²SCAN+rVV10": {"method": {"name": "r²SCAN+rVV10 supercell at one k-point, searched from several starting structures in PBEsol, corrected for its size, and set against HSE06's band edges, with the energies of the states that are stable or nearly so from a larger supercell of 100 atoms at four k-points", "program": "VASP 6.6.1 for the supercells and the alignment of the band edges, and our DFT code for the host's permittivities, gap in HSE06 and competing phases, with our own scripts for the search, the relaxations and the size correction", "known_error": "As it's run here, 23 levels of single acceptors were 0.20 eV from measured ones on average, or 48% of their mean depth, and mostly too deep. It gave no value for 1 more, which may be the harder ones. For impurities of all sorts it missed our pass mark in Ge, since it lacked over a fifth of the levels and it often mistook the change from one guest to another: 29 levels were 24% of the gap off on average, and mostly too high. The tests of the method as it's run here weren't blind: the calculation, and our rules for which values count, were refined after results on those cases had been seen, though nothing was fitted to them. With earlier builds and no larger supercell, a blind test missed our pass mark on 15 acceptors, whose depths were 0.20 eV from measured ones on average (75% of the mean depth), and mostly too large. Formation energies were checked only for 8 interstitial 3d metals in Si, and were 0.43 eV (16%) from measured ones on average, and mostly too low.", "formation_energies": "They are VASP's, all lowered by 0.01 eV, which is our DFT code's difference from it on single points at a charge of −1, each with its own elements. That is because VASP's PAW files here are lighter."}, "values": {"host_band_gap_in_HSE06_eV": 0.6, "stable_charges": [0, -1], "transition_levels": [{"charges": "0/-1", "rests_on": "a hydrogen-like model with r²SCAN's band mass", "above_valence_band_eV": 0.0, "below_conduction_band_eV": 0.6, "kind": "shallow acceptor"}], "formation_energy_with_fermi_level_at_valence_band_top_eV": {"0": 0.68, "-1": 0.68}, "formation_energy_with_fermi_level_in_mid_gap_eV": 0.38, "growth_for_these_energies": {"favours_the_defect": "most", "chemical_potentials_from_elements_at_0_K_eV": {"Zn": -1.07, "Bi": -0.67}, "in_equilibrium_with": ["elemental Te", "solid Bi₂Te₃ from the Materials Project", "solid ZnTe from the Materials Project"]}}, "bader_charges": {"method": "Bader's partition of r²SCAN+rVV10's density in our DFT code, on VASP's structures and spins, in units of e. They are usually much smaller than formal charges.", "by_the_cell's_charge": {"−1": {"guest": 0.56, "atom_that_it_replaces": 0.77, "nearest_neighbours": [{"element": "Te", "count": 3, "mean_charge": -0.45, "in_the_perfect_crystal": -0.4}]}}}, "second_code": {"method": "Our DFT code repeated the stable states in r²SCAN+rVV10 as single points on VASP's structures and spins, with its own PAW files and its own energies of the elements. It then searched each for a lower electronic state, with the spin free and the atoms held. The structures, the band edges, any change in a larger supercell and any hydrogen-like estimate are taken from the first calculation, so those aren't checked.", "formation_energy_from_the_elements_in_mid_gap": {"VASP_eV": -0.01, "dft_eV": -0.01}, "search_by_charge": {"−1": "It found no state more than 0.05 eV lower."}}}, "HSE06": {"method": {"name": "HSE06 supercell at one k-point, with the atoms relaxed from where r²SCAN+rVV10 left them after a search in PBEsol, and corrected for its size, with r²SCAN+rVV10's changes of energy in a larger supercell of 100 atoms at four k-points", "program": "Our DFT code, after the semilocal runs in VASP 6.6.1, with our own scripts for the search, the relaxations and the size correction", "known_error": "As it's run here, 22 levels of single acceptors were 0.12 eV from measured ones on average, or 29% of their mean depth. It gave no value for 2 more, which may be the harder ones. For impurities of all sorts it missed our pass mark in Ge, since it lacked over a fifth of the levels and it often mistook the change from one guest to another: 30 levels were 24% of the gap off on average, and mostly too high. The tests of the method as it's run here weren't blind: the calculation, and our rules for which values count, were refined after results on those cases had been seen, though nothing was fitted to them."}, "values": {"host_band_gap_eV": 0.63, "stable_charges": [0, -1], "transition_levels": [{"charges": "0/-1", "rests_on": "a hydrogen-like model with r²SCAN's band mass", "above_valence_band_eV": 0.0, "below_conduction_band_eV": 0.63, "kind": "shallow acceptor"}]}}, "DD-RSH-CAM": {"method": {"name": "DD-RSH-CAM supercell at one k-point, with the atoms relaxed from where r²SCAN+rVV10 left them after a search in PBEsol, and corrected for its size, with r²SCAN+rVV10's changes of energy in a larger supercell of 100 atoms at four k-points", "program": "Our DFT code, after the semilocal runs in VASP 6.6.1, with our own scripts for the search, the relaxations and the size correction", "known_error": "As it's run here, 20 levels of single acceptors were 0.53 eV from measured ones on average, or 122% of their mean depth, and mostly too deep. We count that as a miss. It gave no value for 4 more, which may be the harder ones. For impurities of all sorts it missed our pass mark in Ge, since it lacked over a fifth of the levels and it often mistook the change from one guest to another: 30 levels were 23% of the gap off on average, and mostly too high. The tests of the method as it's run here weren't blind: the calculation, and our rules for which values count, were refined after results on those cases had been seen, though nothing was fitted to them."}, "values": {"host_band_gap_eV": 0.47, "stable_charges": [0, -1], "transition_levels": [{"charges": "0/-1", "rests_on": "a hydrogen-like model with r²SCAN's band mass", "above_valence_band_eV": 0.0, "below_conduction_band_eV": 0.47, "kind": "shallow acceptor"}]}}}, "formation_energy_from_the_elements_in_mid_gap": {"about": "The guest comes from its element at 0 K, and any atom that it replaces returns to its own, so no compound limits their chemical potentials. The Fermi level is in the middle of HSE06's gap, and each method has its own lowest charge there. The elements have r²SCAN's structures and magnetic orders in each method, but for weak moments and moves worth under 0.05 eV, and any change that r²SCAN found in a larger supercell is added in each. Unless it's noted otherwise, the r²SCAN and rev-vdW-DF2 values are VASP's, shifted by our DFT code's difference from it on single points in r²SCAN. The HSE06 value comes from the same code and supercells as its levels, with no dispersion forces. The rev-vdW-DF2 value comes from single points in VASP on r²SCAN's structures and spins, at each charge within 0.5 eV of the lowest in r²SCAN. HSE06's and rev-vdW-DF2's formation energies haven't been checked against measurements.", "r²SCAN+rVV10": {"program": "VASP, shifted towards our DFT code", "charge": -1, "energy_eV": -0.01}, "HSE06": {"program": "our DFT code", "charge": -1, "energy_eV": -0.25, "by_charge_with_fermi_level_at_valence_band_top_eV": {"−1": 0.07}}, "rev-vdW-DF2": {"program": "VASP, shifted towards our DFT code", "charge": -1, "energy_eV": 0.09}, "agreement": {"on_the_sign": "too near zero to tell", "spread_eV": 0.34, "spread_as_percent_of_the_mean_size": 291}}, "explaining_quantities": {"about": "These are for the first supercell, and the charges that came out stable, except those whose energy is only an estimate. Each functional relaxes from the last one's structure, and stops once it's predicted to gain under 8 meV more (16 in r²SCAN, after its first step), so distances may be a few hundredths of an Å off its own minimum, or still the last one's. One k-point can split bonds that should be equal, by as much as 6% for a soft centre in a narrow gap, and so a splitting of that size doesn't show a real distortion. A guest's move off its site may be false too. Orbitals are Kohn–Sham ones at the supercell's one k-point, which misses the band edges, and count from that functional's own valence-band top with no correction for the cell's charge, so they aren't transition levels. The nearest atoms needn't all be bonded.", "host_band_edges_on_r²SCAN+rVV10's_structure_with_the_mean_potentials_aligned": {"r²SCAN+rVV10": {"valence_band_top_eV": 0.0, "conduction_band_bottom_eV": 0.44}, "HSE06": {"valence_band_top_eV": -0.16, "conduction_band_bottom_eV": 0.44}}, "host_static_permittivity_in_r²SCAN_principal_values": [27.1, 157.0, 159.9], "r²SCAN+rVV10": {"moments_and_shares": "within VASP's atomic spheres", "nearest_atoms_of_the_replaced_atom_Å": {"Te": [3.05, 3.06, 3.09, 3.22, 3.22, 3.24]}, "by_charge": {"-1": {"no_atom_moved_in_this_functional": true, "nearest_atoms_Å": {"Te": [2.6, 2.61, 2.61, 3.86, 3.94, 3.95]}, "guest_off_its_site_Å": 1.03, "largest_move_of_a_host_atom_Å": 0.16, "the_cell's_moment_μB": 0, "highest_filled_orbital": {"eV": -0.25, "percent_on_the_guest": 0}, "lowest_empty_orbital": {"eV": 0.66, "percent_on_the_guest": 1}}}}, "HSE06": {"moments_and_shares": "Hirshfeld's and Voronoi's, in our DFT code", "nearest_atoms_of_the_replaced_atom_Å": {"Te": [3.04, 3.06, 3.08, 3.21, 3.21, 3.23]}, "by_charge": {"-1": {"nearest_atoms_Å": {"Te": [2.62, 2.62, 2.63, 3.87, 3.92, 3.95]}, "guest_off_its_site_Å": 1.03, "largest_move_of_a_host_atom_Å": 0.16, "the_cell's_moment_μB": 0, "highest_filled_orbital": {"eV": -0.26, "percent_on_the_guest": 1}, "lowest_empty_orbital": {"eV": 0.94, "percent_on_the_guest": 1}}}}, "DD-RSH-CAM": {"moments_and_shares": "Hirshfeld's and Voronoi's, in our DFT code", "nearest_atoms_of_the_replaced_atom_Å": {"Te": [3.05, 3.06, 3.09, 3.22, 3.22, 3.24]}, "by_charge": {"-1": {"nearest_atoms_Å": {"Te": [2.64, 2.65, 2.65, 3.85, 3.91, 3.93]}, "guest_off_its_site_Å": 1.0, "largest_move_of_a_host_atom_Å": 0.16, "the_cell's_moment_μB": 0, "highest_filled_orbital": {"eV": -0.27, "percent_on_the_guest": 1}, "lowest_empty_orbital": {"eV": 0.76, "percent_on_the_guest": 1}}}}}, "structure": {"host": {"relaxed_in": "r²SCAN+rVV10", "relaxed_by": "our DFT code", "cell": {"a": 7.526, "b": 4.339, "c": 10.692, "beta": 103.61}, "sites": [["Bi", "2m", 0.3967, 0, 0.1951], ["Sb", "2n", 0.1013, 0.5, 0.8084], ["Te", "1a", 0, 0, 0], ["Te", "1e", 0.5, 0.5, 0], ["Te", "2m", 0.2064, 0, 0.646], ["Te", "2n", 0.2771, 0.5, 0.3604]], "starting_structure": "an ordered model of a disordered alloy, made by putting other elements into a structure from the Materials Project or the Crystallography Open Database and relaxing it with the learned potential PET-OMat"}, "defect_in_r²SCAN+rVV10": {"supercell_vectors_Å": [[-7.526, 8.678, 0.004], [5.016, 4.339, 10.388], [2.51, 8.678, -10.393]], "the_16_nearest_atoms_from_the_guest_by_charge_Å": {"-1": [["Te", -1.31, 2.13, 0.72], ["Te", -1.29, -2.18, 0.64], ["Te", 2.55, -0.06, 0.56], ["Te", 1.2, 2.07, -3.03], ["Te", -2.48, -0.07, -3.06], ["Te", 1.18, -2.17, -3.07], ["Te", 1.27, 2.12, 3.58], ["Bi", -0.03, 4.27, -1.04], ["Sb", 3.7, 2.12, -1.12], ["Sb", -3.76, 2.09, -1.08], ["Te", 1.26, -2.25, 3.62], ["Bi", 0.01, -4.33, -1.05], ["Sb", -3.74, -2.17, -1.12], ["Sb", 3.72, -2.23, -1.13], ["Te", -2.62, -0.03, 3.64], ["Te", -4.94, -0.06, 0.63]]}}}, "notes": {"on all the methods": ["Charges from +1 to −1 were calculated, in a supercell of 50 atoms whose images lie 11.5 Å apart. There, at one mean-value k-point, away from Γ, VASP relaxed 35 defect structures with PBEsol, and then, with r²SCAN+rVV10, the best at each charge that the defect held. A relaxation stops, often at its first step in the second functional, once it is predicted to gain under 4 meV more in the first or 8 meV in the second (16 after its first step), and that gain is counted. One that runs out of steps may have up to 50 meV left. The size correction (after Kumagai and Oba) uses a static permittivity of 27 to 160 by axis. Across a direct gap of only 0.47 eV that permittivity may be too large, and so the correction too small. It may also be unconverged. Of the structures in PBEsol, 12 began from random distortions, at a charge of −1. Where PBEsol left other forms near the best there, the lowest few were relaxed in r²SCAN+rVV10 too. Last, one in PBEsol began from the best structure of a nearby charge. That stage found no clearly lower state that is counted. Since the first supercell's size can decide between close structures, one more of them, at a charge of −1, was relaxed in r²SCAN+rVV10 in a larger one too. No clearly lower state came of that.", "Only the nearest neighbours are listed, so longer bonds may be left out.", "Every value leaves out spin–orbit coupling, which in r²SCAN+rVV10 narrows the host's gap by 0.35 eV (78%).", "The host was relaxed with its symmetry kept. On a coarser k-mesh that both codes took, VASP's gap with the supercell's PAW files differs from our DFT code's in HSE06 by −0.069 eV (−11.4%), and in DD-RSH-CAM by −0.055 eV (−11.9%). The conduction-band bottom is set by our DFT code's gap, so depths below it from VASP's cells would change by as much against VASP's own.", "DD-RSH-CAM's share of exact exchange comes from the electronic permittivity in r²SCAN, and wasn't made self-consistent. Fitted to the screening in the random-phase approximation on r²SCAN's bands, its inverse range is 1.17 Å⁻¹.", "Spin–orbit coupling closes the host's gap in r²SCAN, or nearly does, and may invert its bands, so that gap's change may understate how far the edges move.", "The search can still miss a lower structure. In 91 settled defects of a random sample, twelve further random starting structures at each charge that they held lowered the least energy at some Fermi level by over 0.1 eV in 11, in r²SCAN's first supercell. The median of those falls was 0.4 eV (17% of the gap), and the largest 1.9 eV. Counting unstable charges too, 27 of 424 states fell by over 0.1 eV. This record's values include no such further random structures.", "To scale any error here, 0.1 eV is 17% of this crystal's gap in HSE06. The tests and other runs of ours that the methods' notes cite mostly used earlier builds of the programs."], "on r²SCAN+rVV10": ["Aligned by the mean electrostatic potential, HSE06's valence-band top lies 0.16 eV below r²SCAN+rVV10's, and its conduction-band bottom 0.01 eV above r²SCAN+rVV10's, whose gap is 0.44 eV with the supercell's settings. Unless it is said below, a deep level stays put while those edges move, so its depth changes by that edge's shift.", "With r²SCAN+rVV10, VASP also relaxed the states that are stable or nearly so in a larger supercell, of 100 atoms whose images lie 15.1 Å apart, and corrected them likewise. That changed their energies by +0.03 eV at −1. In that cell they and the perfect crystal were last relaxed with four k-points in place of one, which by itself changed their energies by up to 0.01 eV. The results include those changes, while the structures are the first cell's. Any other charge takes the change of the nearest one that was repeated. Counting from the valence-band top, the first cell alone gave (0/−1) shallow, under 0.01 eV from the valence-band top by a hydrogen-like model.", "The level (0/−1) is shallow: no deeper state of its hole was found by a search that began in PBEsol, and a hydrogen-like model with a calculated band mass of 0.17 free-electron masses binds it by under 0.01 eV. No positive state was found to be stable in the gap (though the crossing (+1/−1) lies only 0.30 eV inside the valence band).", "At a charge of −1, it has 3 Te at 2.61 Å, where Bi had 6 Te at 3.06 to 3.23 Å (of which 3 Te are now 3.86 to 3.95 Å away), and lies 1.0 Å off the site.", "At a charge of +1 it or the atoms near it can rearrange, but the best such structure that was found misses being stable by 0.61 eV where it comes nearest: it has 4 Te at 2.63 to 2.68 Å, where Bi had 6 Te at 3.06 to 3.23 Å (of which 2 Te are now 3.80 to 3.83 Å away), and lies 0.9 Å off the site, and one Te atom has moved 1.5 Å towards the defect's site, and two Te have formed a bond of 2.82 Å.", "These energies put the crystal 2 meV per atom above its competing phases of other formulas, which is within the functional's error, so it is taken as level with them, which narrows the chemical potentials' range or fixes them.", "The chemical potentials rest on energies at 0 K in r²SCAN+rVV10, by our DFT code, of the elements, the host and any competing phases, each relaxed within its symmetry and searched for lower magnetic states in small cells. Those phases were picked from lists of known and predicted crystals by earlier calculations and learned potentials' estimates, so one may have been missed. Unmeasured cells that seem to be only the host with a little of the guest weren't counted."], "on HSE06": ["Our DFT code then relaxed the perfect cell and three of the defect's structures in HSE06, on the same lattice but without dispersion forces. The perfect cell's atoms moved by up to 0.05 Å, which gained 0.05 eV, and the defect's structures were given the same moves beforehand. The valence-band top and the gap of 0.63 eV are HSE06's by our DFT code for the crystal's own cell, whose atoms were relaxed likewise, but on a k-mesh and with its symmetry kept. That widened the gap by 0.03 eV.", "At each structure's end our DFT code searched for a lower electronic state, with the net spin free. The atoms were held in that search, so it can miss a state that is lower only once they have moved. For the states that count it found none more than 0.03 eV lower.", "With r²SCAN+rVV10, VASP also relaxed the states that are stable or nearly so in a larger supercell, of 100 atoms whose images lie 15.1 Å apart, and corrected them likewise. That changed their energies by +0.03 eV at −1. In that cell they and the perfect crystal were last relaxed with four k-points in place of one, which by itself changed their energies by up to 0.01 eV. HSE06 wasn't run in that cell, and its energies at those charges are given the same changes. Any other charge takes the change of the nearest one that was repeated.", "As the Fermi level rises through the gap, the defect's charge goes from 0 to −1. (0/−1) is shallow: no deeper state of its hole was found, and a hydrogen-like model with a calculated band mass of 0.17 free-electron masses binds it by under 0.01 eV. No positive state was found to be stable in the gap (though the crossing (+1/−1) lies only 0.22 eV inside the valence band).", "Counting from the valence-band top, the study from r²SCAN+rVV10's energies, in HSE06's gap of 0.60 eV on r²SCAN's structure, has (0/−1) shallow, under 0.01 eV from the valence-band top by a hydrogen-like model.", "At a charge of −1, it has 3 Te at 2.62 Å, where Bi had 6 Te at 3.06 to 3.22 Å (of which 3 Te are now 3.87 to 3.95 Å away), and lies 1.0 Å off the site.", "At a charge of +1 it can rearrange, but the best such structure that was found misses being stable by 0.44 eV where it comes nearest: it has 4 Te at 2.65 to 2.69 Å, where Bi had 6 Te at 3.06 to 3.22 Å (of which 2 Te are now 3.79 to 3.83 Å away), and lies 0.9 Å off the site, and one Te atom has moved 1.6 Å towards the defect's site, and two Te have formed a bond of 2.76 Å.", "In HSE06 some of the charge is in a band at a charge of 0, so that state is left out.", "The defect's own relaxation in HSE06 gained 0.05 eV at +1 and 0.01 eV at −1.", "These further numbers aren't settled. A state at a charge of 0 isn't counted, since some of the charge is in a band. If it is counted, then by HSE06's own states, at +1, 0 and −1, (0/−1) lies 0.15 eV inside the valence band. The energy of so spread a hole depends on the cell. At its one k-point, the perfect crystal's highest filled level lies 0.21 eV below the valence-band top, and the hole gains up to 0.08 eV by exchange with itself.", "A shallow level's depth isn't the hybrid's own, since the model takes the mass and permittivity that the study in r²SCAN used."], "on DD-RSH-CAM": ["Our DFT code then relaxed the perfect cell and three of the defect's structures in DD-RSH-CAM, on the same lattice but without dispersion forces. The perfect cell's atoms moved by up to 0.02 Å, which gained 0.00 eV, and the defect's structures were given the same moves beforehand. The valence-band top and the gap of 0.47 eV are DD-RSH-CAM's by our DFT code for the crystal's own cell, whose atoms were relaxed likewise, but on a k-mesh and with its symmetry kept. That widened the gap by 0.01 eV. DD-RSH-CAM's share of exact exchange falls from 100% at short range to 3% at long range, which is the inverse of the crystal's electronic permittivity, and is half way between at 0.4 Å.", "At each structure's end our DFT code searched for a lower electronic state, with the net spin free. The atoms were held in that search, so it can miss a state that is lower only once they have moved. For the states that count it found none more than 0.03 eV lower.", "With r²SCAN+rVV10, VASP also relaxed the states that are stable or nearly so in a larger supercell, of 100 atoms whose images lie 15.1 Å apart, and corrected them likewise. That changed their energies by +0.03 eV at −1. In that cell they and the perfect crystal were last relaxed with four k-points in place of one, which by itself changed their energies by up to 0.01 eV. DD-RSH-CAM wasn't run in that cell, and its energies at those charges are given the same changes. Any other charge takes the change of the nearest one that was repeated.", "As the Fermi level rises through the gap, the defect's charge goes from 0 to −1. (0/−1) is shallow: no deeper state of its hole was found, and a hydrogen-like model with a calculated band mass of 0.17 free-electron masses binds it by under 0.01 eV. No positive state was found to be stable in the gap (though the crossing (+1/−1) lies only 0.35 eV inside the valence band).", "Counting from the valence-band top, the study from r²SCAN+rVV10's energies, in HSE06's gap of 0.6 eV, has (0/−1) shallow, under 0.01 eV from the valence-band top by a hydrogen-like model.", "At a charge of −1, it has 3 Te at 2.65 Å, where Bi had 6 Te at 3.06 to 3.23 Å (of which 3 Te are now 3.85 to 3.93 Å away), and lies 1.0 Å off the site.", "At a charge of +1 it can rearrange, but the best such structure that was found misses being stable by 0.69 eV where it comes nearest: it has 4 Te at 2.68 to 2.72 Å, where Bi had 6 Te at 3.06 to 3.23 Å (of which 2 Te are now 3.75 to 3.82 Å away), and lies 0.9 Å off the site, and one Te atom has moved 1.5 Å towards the defect's site, and two Te have formed a bond of 2.79 Å.", "In DD-RSH-CAM some of the charge is in a band at a charge of 0, so that state is left out.", "The defect's own relaxation in DD-RSH-CAM gained 0.04 eV at +1 and 0.02 eV at −1.", "These further numbers aren't settled. A state at a charge of 0 isn't counted, since some of the charge is in a band. If it is counted, then by DD-RSH-CAM's own states, at +1, 0 and −1, (0/−1) lies 0.19 eV inside the valence band. The energy of so spread a hole depends on the cell. At its one k-point, the perfect crystal's highest filled level lies 0.23 eV below the valence-band top, and the hole gains up to 0.06 eV by exchange with itself.", "A shallow level's depth isn't the hybrid's own, since the model takes the mass and permittivity that the study in r²SCAN used."]}, "run_times": ["HSE06 single point, with a search for lower states, in our DFT code (50 atoms): 265 s on 8 vCPUs (AMD EPYC).", "HSE06 relaxation, with a search for lower states, in our DFT code, 4 runs (50 atoms): 181 to 605 s each on 8 vCPUs (AMD EPYC, Intel Xeon).", "HSE06 band edges of the host in our DFT code (10 atoms): 12 s on 16 vCPUs (AMD EPYC).", "HSE06 relaxation of the host's own cell in our DFT code (10 atoms): 47 s on 8 vCPUs (AMD EPYC).", "HSE06 band edges of the host in our DFT code (10 atoms): 24 s on 8 vCPUs (AMD EPYC).", "DD-RSH-CAM single point, with a search for lower states, in our DFT code (50 atoms): 837 s on 8 vCPUs (Intel Xeon).", "DD-RSH-CAM relaxation, with a search for lower states, in our DFT code, 4 runs (50 atoms): 168 to 863 s each on 8 vCPUs (AMD EPYC, Intel Xeon).", "DD-RSH-CAM band edges of the host in our DFT code (10 atoms): 14 s on 16 vCPUs (AMD EPYC).", "DD-RSH-CAM relaxation of the host's own cell in our DFT code (10 atoms): 58 s on 8 vCPUs (AMD EPYC).", "DD-RSH-CAM band edges of the host in our DFT code (10 atoms): 74 s on 8 vCPUs (Intel Xeon).", "HSE06 single point of a reference in our DFT code, 2 runs (2 atoms): 15 to 16 s each on 8 vCPUs (AMD EPYC).", "r²SCAN+rVV10 single point, with a search for lower states, in our DFT code, 2 runs (50 atoms): 52 to 59 s each on 8 vCPUs (AMD EPYC).", "r²SCAN+rVV10 single point of a reference in our DFT code, 2 runs (2 atoms): 6 to 13 s each on 8 vCPUs (AMD EPYC, Intel Xeon)."]}